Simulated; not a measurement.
{"series": "Scattering at the faces of Al (fcc), with a thin quenched layer of SiO2", "what_changes": "the face", "about": "These values are gathered from the members' own records, and the series may have further members that aren't given here. A pair of members is compared in the methods that have both. The methods disagree on it if two put it in opposite orders, each by more than any stated margin, and it's otherwise too close to tell if one is within that margin. Signs are counted likewise. A percentage is null where the mean size is within the margin. Agreement between methods doesn't show that they're right.", "quantities": [{"quantity": "drift_lost", "methods_and_checks": ["Plane-wave PAW DFT in the DFT code gave the probabilities with which the face reflects each Bloch state at the Fermi level of a half-infinite crystal into each other one. Boltzmann's equation then gave what that costs a current along the face, with the crystal's own band velocities and one mean free path for all states. Nothing is fitted. Structures were relaxed in r²SCAN (with rVV10 under a sheet), in cells about 1 nm wide, but for steps and ordered layers. A learned potential first relaxed any defects and roughness, and annealed or melted any cover that was laid at random, which may have ordered. All methods share those structures. Faces and their endings were chosen by their geometry, and not by their energies. drift_lost is 0 for a face that keeps every electron's velocity along it, and 1 for a diffuse one, and it passes 1 where electrons are turned back. One minus it is the specularity that gives a thick film the same resistivity under Fuchs' boundary condition on this crystal's own Fermi surface. That isn't the one that the free-electron formula would fit, nor the share that keeps its wavevector. The added resistivity times the thickness is for one such face on a film that is much thicker than the mean free path, and doesn't depend on that path. Both are means over the current's directions in the face, unless one is named. A point defect's cross-section is the rise in drift_lost over the flat bare face's, times the area for each defect. The atoms are frozen. Left out are roughness on scales beyond the cell, any conduction by surface states or by a covering layer itself, collisions while an electron lingers at the face, and a thin film's own quantised bands. This method missed its lab check. The main method differed from 14 measured rises in resistivity of thin single-crystal films, of 6 elemental metals, by a factor of 1.8 on average (all too low), with a guessed roughness or cover and the other face diffuse. In the one magnet it was over fourfold too low. It differed from 12 measured effects of covering or roughening a face by a factor of 2.0 on average, and on differences between one metal's covers did hardly better than predicting none. Nearly all of those measurements are from one laboratory. No compound has a firm check. Earlier calculations of scattering at faces missed too. For adsorbates in eight small cells, a cutoff of 570 eV, a thicker slab and a denser self-consistent mesh each moved drift_lost by at most 1.5%, four times the summed k-points by at most 3% (but one bare face's by 7%), and a deeper and finer relaxation by at most 6%. Cells 1.5 times as wide moved it by at most 3% for four rough faces and by +13% for an oxidised one, and raised four lone adsorbates' cross-sections by 0 to 23%. A smearing of 0.2 eV can itself change a face's reflections. Quantum wave packets, in tight-binding models fitted to DFT, were run on wide unrelaxed films 4 to 10 nm thick, with a lifetime of 15 fs. Their rise over the bulk's resistivity was the following multiple of this model's for the same finite film: 1.07 to 1.4 for rough Cu(111) and Cu(100), 1.4 to 1.6 for rough Rh(111), 1.6 to 2.4 for rough Mo(100), 0.8 to 0.9 for flat Cu(111), 1.2 to 1.3 for flat Rh(111), and 1.6 to 1.9 for flat Mo(100). On flat Cu(100) they gave a rise of 2 to 4%, where this model gives under 0.5%."], "members": [{"member": "Al(111)", "r²SCAN": 0.888, "PBEsol": 0.896, "LAK": 0.888}, {"member": "Al(100)", "r²SCAN": 0.748, "PBEsol": 0.726, "LAK": 0.763}], "agreement": {"margin": 0.02, "all methods": {"on_each_member's_sign": {"agree": 2, "disagree": 0}, "on_each_pair's_order": {"agree": 1, "disagree": 0}}, "PBEsol against r²SCAN": {"on_each_member's_sign": {"agree": 2, "disagree": 0}, "on_each_pair's_order": {"agree": 1, "disagree": 0}, "mean_difference": -0.007, "mean_absolute_difference_as_percent_of_the_mean_size": 1.8, "mean_absolute_difference_in_changes_between_members_as_percent_of_their_mean_size": 21.4}, "LAK against r²SCAN": {"on_each_member's_sign": {"agree": 2, "disagree": 0}, "on_each_pair's_order": {"agree": 1, "disagree": 0}, "mean_difference": 0.0075, "mean_absolute_difference_as_percent_of_the_mean_size": 0.9, "mean_absolute_difference_in_changes_between_members_as_percent_of_their_mean_size": 10.7}}}, {"quantity": "one face's added resistivity times the film's thickness, in µΩ cm nm", "methods_and_checks": ["Plane-wave PAW DFT in the DFT code gave the probabilities with which the face reflects each Bloch state at the Fermi level of a half-infinite crystal into each other one. Boltzmann's equation then gave what that costs a current along the face, with the crystal's own band velocities and one mean free path for all states. Nothing is fitted. Structures were relaxed in r²SCAN (with rVV10 under a sheet), in cells about 1 nm wide, but for steps and ordered layers. A learned potential first relaxed any defects and roughness, and annealed or melted any cover that was laid at random, which may have ordered. All methods share those structures. Faces and their endings were chosen by their geometry, and not by their energies. drift_lost is 0 for a face that keeps every electron's velocity along it, and 1 for a diffuse one, and it passes 1 where electrons are turned back. One minus it is the specularity that gives a thick film the same resistivity under Fuchs' boundary condition on this crystal's own Fermi surface. That isn't the one that the free-electron formula would fit, nor the share that keeps its wavevector. The added resistivity times the thickness is for one such face on a film that is much thicker than the mean free path, and doesn't depend on that path. Both are means over the current's directions in the face, unless one is named. A point defect's cross-section is the rise in drift_lost over the flat bare face's, times the area for each defect. The atoms are frozen. Left out are roughness on scales beyond the cell, any conduction by surface states or by a covering layer itself, collisions while an electron lingers at the face, and a thin film's own quantised bands. This method missed its lab check. The main method differed from 14 measured rises in resistivity of thin single-crystal films, of 6 elemental metals, by a factor of 1.8 on average (all too low), with a guessed roughness or cover and the other face diffuse. In the one magnet it was over fourfold too low. It differed from 12 measured effects of covering or roughening a face by a factor of 2.0 on average, and on differences between one metal's covers did hardly better than predicting none. Nearly all of those measurements are from one laboratory. No compound has a firm check. Earlier calculations of scattering at faces missed too. For adsorbates in eight small cells, a cutoff of 570 eV, a thicker slab and a denser self-consistent mesh each moved drift_lost by at most 1.5%, four times the summed k-points by at most 3% (but one bare face's by 7%), and a deeper and finer relaxation by at most 6%. Cells 1.5 times as wide moved it by at most 3% for four rough faces and by +13% for an oxidised one, and raised four lone adsorbates' cross-sections by 0 to 23%. A smearing of 0.2 eV can itself change a face's reflections. Quantum wave packets, in tight-binding models fitted to DFT, were run on wide unrelaxed films 4 to 10 nm thick, with a lifetime of 15 fs. Their rise over the bulk's resistivity was the following multiple of this model's for the same finite film: 1.07 to 1.4 for rough Cu(111) and Cu(100), 1.4 to 1.6 for rough Rh(111), 1.6 to 2.4 for rough Mo(100), 0.8 to 0.9 for flat Cu(111), 1.2 to 1.3 for flat Rh(111), and 1.6 to 1.9 for flat Mo(100). On flat Cu(100) they gave a rise of 2 to 4%, where this model gives under 0.5%."], "members": [{"member": "Al(111)", "r²SCAN": 8.41, "PBEsol": 8.0, "LAK": 8.58}, {"member": "Al(100)", "r²SCAN": 8.46, "PBEsol": 7.69, "LAK": 8.84}], "agreement": {"margin": 0.3, "all methods": {"on_each_member's_sign": {"agree": 2, "disagree": 0}, "on_each_pair's_order": {"agree": 0, "disagree": 0, "too_close_to_tell": 1}}, "PBEsol against r²SCAN": {"on_each_member's_sign": {"agree": 2, "disagree": 0}, "on_each_pair's_order": {"agree": 0, "disagree": 0, "too_close_to_tell": 1}, "mean_difference": -0.59, "mean_absolute_difference_as_percent_of_the_mean_size": 7.0, "mean_absolute_difference_in_changes_between_members_as_percent_of_their_mean_size": null}, "LAK against r²SCAN": {"on_each_member's_sign": {"agree": 2, "disagree": 0}, "on_each_pair's_order": {"agree": 0, "disagree": 0, "too_close_to_tell": 1}, "mean_difference": 0.275, "mean_absolute_difference_as_percent_of_the_mean_size": 3.3, "mean_absolute_difference_in_changes_between_members_as_percent_of_their_mean_size": null}}}]}